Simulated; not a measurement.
{"formula": "Sr7CaMn3Ti5O24", "space_group": "Cm", "property": "effective masses", "method": {"name": "r²SCAN+U without spin–orbit coupling or phonons, as the bare bands' conductivity masses, averaged over each edge's carriers at 300 K", "program": "The DFT code and BoltzTraP2 26.3.1", "known_error": "We have no test on magnets, whose masses depend strongly on the functional and the U."}, "notes": ["A carrier's mass is the harmonic mean over directions.", "The distance to the next band is the least at one k-point, among the states within 0.1 eV of the edge.", "The moments are held in their order, which a real crystal may have lost at 300 K. Another order, even of nearly the same energy, can halve or double a heavy mass.", "Values are capped at 50 mₑ. A heavier mass is only rough, and the interpolation's noise can make it far too light.", "The calculated cell is nearly 8 copies of a smaller one. That folds the bands, so the next band can be the same one, brought from another wavevector.", "These masses can depend strongly on the U, and with the same U two codes differed by a quarter in one of our tests. Real carriers in such a crystal may hop as small polarons, which are left out.", "The remaining notes are on the crystal's structure and ground state.", "In our tests on oxides, the gap in r²SCAN with a U missed measured ones by 0.5 eV on average, and was about as often too wide as too narrow.", "r²SCAN+U can choose the wrong magnetic order, or give one to a crystal that really has none."], "caution": "Some of these results are doubtful; see the notes after them.", "structure": {"cell": {"a": 10.941, "b": 10.918, "c": 7.707, "beta": 90.02}, "sites": [["Sr", "2a", 0, 0, 0], ["Sr", "2a", -0.0009, 0, 0.4917], ["Sr", "2a", 0.4951, 0, 0.4925], ["Sr", "4b", 0.2473, 0.2485, -0.0001], ["Sr", "4b", 0.2464, 0.2488, 0.4918], ["Ca", "2a", 0.4921, 0, 0.0075], ["Mn", "2a", 0.2475, 0, 0.2455], ["Mn", "4b", 0.4969, 0.2492, 0.2454], ["Ti", "2a", 0.2476, 0, 0.7474], ["Ti", "2a", 0.7456, 0, 0.2455], ["Ti", "2a", 0.7456, 0, 0.747], ["Ti", "4b", 0.497, 0.2489, 0.7476], ["O", "2a", 0.2579, 0, 0.4901], ["O", "2a", 0.2378, 0, 1.001], ["O", "2a", 0.7238, 0, 0.9967], ["O", "2a", 0.7628, 0, 0.4934], ["O", "4b", 0.1196, 0.3731, 0.2622], ["O", "4b", 0.1226, 0.3741, 0.7265], ["O", "4b", 0.1231, 0.125, 0.2562], ["O", "4b", 0.1231, 0.1251, 0.7368], ["O", "4b", 0.3725, 0.3747, 0.7638], ["O", "4b", 0.3738, 0.1233, 0.7583], ["O", "4b", 0.3738, 0.3727, 0.2273], ["O", "4b", 0.3748, 0.1223, 0.2289], ["O", "4b", 0.511, 0.2437, 1.0004], ["O", "4b", 0.4829, 0.253, 0.4901]], "relaxed_in": "r²SCAN+U (U = 1.7 eV on Mn and 1.4 eV on Ti)", "starting_structure": "a calculated one from the Materials Project"}, "values": {"electron_mass_mₑ": 0.54, "electron_masses_by_direction_mₑ": {"along a": 0.35, "along b": 0.37, "along c": "over 50"}, "electron_density_of_states_mass_mₑ": 0.98, "effective_density_of_conduction_states_at_300_K_per_cm3": 2.4e+19, "distance_to_the_next_conduction_band_of_its_spin_eV": 0.05, "hole_mass_mₑ": 1.8, "hole_masses_by_direction_mₑ": {"along b": 1.2, "along a": 1.2, "along c": 20}, "hole_density_of_states_mass_mₑ": 3.3, "effective_density_of_valence_states_at_300_K_per_cm3": 1.5e+20, "distance_to_the_next_valence_band_of_its_spin_eV": 0.0}, "ground_state": {"method": "r²SCAN+U", "program": "dft", "energy_above_hull_meV_per_atom": 18, "magnetic_order": "antiferromagnetic"}, "notes_on_the_results": {"notes": ["Electrons: 0.35 mₑ along a, 0.37 along b and 250 along c, with a harmonic mean of 0.54. Their density-of-states mass, with all bands and valleys, is 0.98 mₑ. At the edge's own wavevector, the next band of its spin lies 0.06 eV higher. Among the states within 0.1 eV of the edge, that vertical distance falls to about 0.05 eV.", "Two bands of one spin meet at the valence top, to within 5 meV.", "The gap of these bands, 1.01 eV, is well under HSE06's, 2.05, but HSE06 can overstate the gaps of such compounds, so either may be the nearer."]}, "run_times": {"this_property": ["r²SCAN+U single point with band energies, 14 runs (80 atoms, 48 k-points, spin-polarised): from 2.7 min (bands at 1 k-point) to 11 min (bands at 129 k-points) on 16 vCPUs (AMD EPYC), summing to 2.0 h.", "BoltzTraP2, band interpolation and Boltzmann transport (80 atoms, 38 bands, 615 irreducible k-points): 22 s on 4 vCPUs (AMD EPYC).", "Together these used 32 vCPU-hours."]}}